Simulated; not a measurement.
{"material": "amorphous SiO₂/largely crystalline HfO₂ with an oxide layer of 75% In and 25% Ti", "family": "dipole layers between amorphous silica and largely crystalline hafnia", "design": {"dopant": "In", "codopant": "Ti", "share": 25}, "added_cations_1e14_per_cm2": {"In": 5.44, "Ti": 1.81}, "method": "Learned potentials made this structure. NEP89 quenched the two films, and PET-MAD relaxed them, and then, with every mass set to 25 u, melted the middle of the stack at 5000 K, held it at 3200 K for 4.5 ps, cooled it to 1400 K in 9 ps and then to 100 K, and relaxed it. r²SCAN at 500 eV (PAW, Γ point, dipole correction) then relaxed it for up to 12 steps, towards 0.12 eV/Å. Atoms tagged 0 stayed where the potentials put them, and those tagged 2 moved as one body. The undoped stacks' and crystalline oxides' values were calculated beforehand in the DFT code, with the same PAW files. A threshold shift is the vacuum step of a blank, which is the same stack with a layer of HfO₂, less this stack's.", "check_against_measurements": "This method missed its check: for six elements, differences between mean shifts were 0.32 V off, where 0.25 was allowed and predicting no change gives 0.44. That supports a large change's direction, and not its size. The other quantities are unchecked. No measured shift was compared for In. Measured with Ti alone, in other stacks: about +0.25 V for 1 nm of its oxide (Maeng et al., Applied Physics Letters 96, 082905, 2010).", "limits": "There is no silicon channel, gate metal or fixed charge, and the layer was put at the interface by hand. The potentials have no explicit long-range electrostatics. PET-MAD's energies favour large dipoles more than r²SCAN's do, so it probably exaggerates differences between layers. The slab's free faces can set its gap. The melt's height is fixed by an assumed volume for each oxide, which the added thickness mostly repeats.", "note": "This is one small glass. Its step scatters from glass to glass by 0.6 to 1.2 V, depending on the layer, so only the mean of many is a prediction. A state's shares are as the DFT code divides it among the atoms, and another division would give other shares.", "zero_of_the_shifts": "The blank only adds HfO₂ to HfO₂, which should shift nothing, yet its vacuum step lies 0.26 ± 0.05 V from that of the stack with no layer, for an unknown cause. So the zero of these shifts is unsure by about that much, and those from the blank were mostly more negative than the measured ones. This layer's mean shift is negative from the blank and positive from the stack with no layer, so the calculation doesn't show which way it moves a threshold.", "threshold_shift_of_all_cells_V": {"mean": -0.043, "standard_error": 0.065, "cells": 127, "mean_from_the_stack_with_no_layer": 0.22}, "r2SCAN": {"vacuum_step_hafnia_less_silica_eV": -2.747, "slab_gap_eV": 2.416, "highest_filled_state_shares": {"Si": 0.04, "O": 0.95, "Hf": 0.0, "In": 0.01, "Ti": 0.0}, "lowest_empty_state_shares": {"Si": 0.02, "O": 0.51, "Hf": 0.05, "In": 0.39, "Ti": 0.03}, "threshold_shift_V": 1.267, "largest_force_left_eV_per_angstrom": 0.08, "dopants": {"In": {"effective_coordination_number": 4.32, "oxygen_bond_angstrom": 2.103, "share_of_its_oxygens_on_Si": 0.45, "share_of_its_oxygens_on_Hf": 0.55}, "Ti": {"effective_coordination_number": 3.85, "oxygen_bond_angstrom": 1.806, "share_of_its_oxygens_on_Si": 0.5, "share_of_its_oxygens_on_Hf": 0.38}}, "Si_O_Si_bridges": 40, "oxygens_on_one_Si": 16, "O_O_bonds": 0}, "structure_from_the_learned_potentials": {"cell_angstrom": [10.5, 10.5, 29.0], "elements": "Si O Si O O O O O O Si O O Si O O O Si O O O Si O O O Si O O O O O Si O Si Si Si Si Si Si O O O O O Si Si O O O Si O O Si O Si Si O O Si O Si O O O O Si O O O O O Si O O Hf O O O O O O O O Hf Hf O Hf O O Hf O O O O O O O O O Hf Hf Hf Hf Hf Hf Hf O Hf O O O O O Hf Hf Hf Hf O O O Hf O O O Hf O O O Hf O O O O O Hf Hf O O O O Hf O Hf O O In Ti O In O O O O O O In O O O In O O O Ti In In", "tags": "001010011000010001111111000001010000111000110110110101100110010001101110211221221112112121212112221212111221111211212211222211222212122112121221111111111111111111111", "positions_angstrom": [[4.132, 8.754, 5.893], [2.688, 8.373, 5.191], [9.486, 2.196, 16.039], [7.721, 10.191, 6.254], [10.192, 2.528, 17.499], [3.812, 10.216, 6.501], [1.936, 1.716, 6.011], [3.898, 3.016, 10.062], [3.386, 7.921, 9.767], [5.612, 3.394, 6.605], [0.353, 2.418, 8.101], [10.269, 0.332, 6.607], [8.254, 7.881, 8.428], [9.463, 2.85, 10.254], [8.756, 3.938, 7.863], [3.432, 5.638, 8.311], [9.342, 2.672, 8.694], [1.944, 1.213, 10.795], [1.93, 6.372, 12.562], [6.48, 2.664, 10.627], [5.345, 7.058, 15.719], [5.534, 5.103, 10.24], [4.882, 0.878, 15.677], [1.464, 6.138, 9.968], [0.407, 1.832, 6.563], [3.043, 1.366, 8.281], [9.001, 9.326, 8.411], [4.945, 4.82, 6.181], [0.233, 7.231, 5.512], [10.016, 6.986, 11.482], [9.237, 6.753, 5.951], [4.171, 0.501, 10.842], [8.638, 3.799, 6.236], [2.546, 6.866, 8.936], [3.883, 5.871, 6.756], [1.753, 7.31, 6.038], [0.774, 5.975, 11.425], [6.818, 2.925, 12.198], [8.628, 8.897, 15.29], [9.83, 2.774, 5.736], [2.514, 5.866, 5.861], [5.71, 3.415, 8.209], [8.348, 3.367, 12.456], [2.899, 0.428, 11.952], [7.04, 8.724, 6.035], [5.286, 8.428, 16.673], [0.958, 5.584, 15.959], [8.46, 1.379, 8.217], [5.395, 3.556, 9.773], [0.087, 2.028, 12.604], [4.424, 7.41, 6.781], [8.418, 7.202, 11.482], [5.634, 8.903, 5.231], [5.941, 5.538, 11.764], [9.819, 3.149, 11.801], [9.16, 6.843, 7.574], [8.917, 5.226, 5.523], [3.267, 1.529, 9.875], [7.975, 7.597, 9.975], [3.354, 1.25, 6.712], [6.888, 8.104, 7.556], [0.236, 4.514, 11.828], [7.098, 3.296, 5.94], [4.581, 2.198, 6.201], [8.854, 0.055, 7.367], [6.625, 7.28, 14.744], [5.849, 4.165, 12.645], [1.863, 7.658, 7.658], [7.526, 5.906, 11.795], [5.026, 6.693, 12.343], [8.102, 7.749, 14.27], [8.114, 7.74, 5.288], [9.091, 1.576, 23.755], [6.636, 1.563, 18.615], [8.018, 5.137, 20.086], [6.282, 1.573, 23.805], [9.092, 5.078, 23.752], [7.961, 8.644, 20.105], [1.352, 3.324, 21.993], [3.847, 8.574, 23.756], [5.216, 8.426, 19.662], [0.027, 7.105, 18.033], [1.426, 8.513, 18.519], [10.386, 10.323, 23.381], [9.851, 3.436, 15.031], [3.996, 3.361, 19.63], [3.842, 1.581, 23.751], [5.24, 5.142, 19.438], [7.719, 1.575, 22.282], [5.256, 1.648, 20.087], [3.883, 6.824, 21.796], [7.904, 1.784, 16.065], [9.098, 8.576, 23.755], [10.448, 4.912, 19.428], [8.526, 5.102, 16.81], [3.839, 5.078, 23.756], [6.281, 5.074, 23.806], [3.877, 3.331, 21.796], [6.851, 5.1, 18.076], [5.136, 6.825, 23.382], [6.663, 8.799, 18.328], [2.47, 5.076, 22.28], [9.291, 3.297, 19.649], [9.232, 6.866, 19.61], [3.996, 6.736, 19.743], [6.602, 3.325, 21.992], [10.389, 6.825, 23.377], [9.129, 6.474, 14.344], [7.593, 6.996, 18.256], [7.989, 1.506, 20.181], [1.774, 8.77, 16.269], [9.128, 3.324, 21.798], [3.858, 2.735, 16.22], [1.44, 1.474, 18.27], [7.719, 5.075, 22.281], [4.114, 10.34, 19.751], [9.131, 10.323, 21.798], [1.032, 5.075, 23.803], [2.557, 3.393, 17.984], [9.368, 10.321, 19.697], [1.032, 1.574, 23.809], [6.288, 8.576, 23.807], [6.605, 10.324, 21.99], [5.131, 3.325, 23.38], [3.93, 7.046, 14.948], [5.397, 10.483, 18.179], [6.607, 6.826, 21.995], [5.139, 10.323, 23.38], [1.355, 10.325, 21.993], [3.882, 10.322, 21.799], [10.493, 8.613, 20.003], [9.132, 6.826, 21.795], [5.575, 3.266, 15.238], [2.474, 8.576, 22.282], [2.468, 1.575, 22.282], [2.723, 1.611, 19.987], [2.774, 5.038, 20.158], [1.358, 6.827, 21.988], [2.733, 8.564, 20.183], [10.382, 3.324, 23.382], [0.032, 1.6, 19.816], [7.723, 8.575, 22.283], [1.038, 8.573, 23.805], [2.748, 10.228, 18.272], [3.469, 7.779, 11.76], [6.359, 1.759, 14.953], [2.998, 1.281, 13.321], [2.477, 5.738, 14.489], [5.56, 5.787, 16.699], [7.699, 3.269, 18.389], [8.099, 8.243, 12.707], [7.933, 10.387, 18.199], [0.192, 10.225, 17.986], [6.555, 1.64, 13.168], [1.358, 2.156, 14.149], [2.595, 9.426, 12.456], [2.376, 1.334, 16.332], [10.363, 1.011, 15.314], [10.417, 9.536, 15.889], [2.764, 6.898, 18.181], [2.688, 3.725, 14.892], [5.116, 2.933, 17.889], [9.67, 5.226, 15.532], [3.587, 9.844, 16.26], [1.411, 5.285, 18.031]]}, "structure_after_r2SCAN": {"cell_angstrom": [10.5, 10.5, 29.0], "elements": "Si O Si O O O O O O Si O O Si O O O Si O O O Si O O O Si O O O O O Si O Si Si Si Si Si Si O O O O O Si Si O O O Si O O Si O Si Si O O Si O Si O O O O Si O O O O O Si O O Hf O O O O O O O O Hf Hf O Hf O O Hf O O O O O O O O O Hf Hf Hf Hf Hf Hf Hf O Hf O O O O O Hf Hf Hf Hf O O O Hf O O O Hf O O O Hf O O O O O Hf Hf O O O O Hf O Hf O O In Ti O In O O O O O O In O O O In O O O Ti In In", "tags": "001010011000010001111111000001010000111000110110110101100110010001101110211221221112112121212112221212111221111211212211222211222212122112121221111111111111111111111", "positions_angstrom": [[4.132, 8.754, 5.893], [2.688, 8.373, 5.191], [9.344, 2.553, 15.952], [7.721, 10.191, 6.254], [10.052, 2.912, 17.41], [3.812, 10.216, 6.501], [1.936, 1.716, 6.011], [3.868, 3.092, 10.042], [3.401, 7.922, 9.76], [5.612, 3.394, 6.605], [0.353, 2.418, 8.101], [10.269, 0.332, 6.607], [8.254, 7.881, 8.428], [9.466, 2.885, 10.249], [8.756, 3.938, 7.863], [3.432, 5.638, 8.311], [9.342, 2.672, 8.694], [1.931, 1.31, 10.802], [1.798, 6.572, 12.531], [6.456, 2.713, 10.594], [5.19, 7.403, 15.599], [5.534, 5.16, 10.239], [4.76, 1.109, 15.635], [1.41, 6.2, 9.953], [0.407, 1.832, 6.563], [3.043, 1.366, 8.281], [9.001, 9.326, 8.411], [4.945, 4.82, 6.181], [0.233, 7.231, 5.512], [9.9, 7.028, 11.479], [9.237, 6.753, 5.951], [4.161, 0.603, 10.864], [8.638, 3.799, 6.236], [2.546, 6.866, 8.936], [3.883, 5.871, 6.756], [1.753, 7.31, 6.038], [0.695, 6.074, 11.395], [6.805, 2.995, 12.148], [8.379, 9.296, 15.159], [9.83, 2.774, 5.736], [2.514, 5.866, 5.861], [5.71, 3.415, 8.209], [8.316, 3.491, 12.4], [2.892, 0.558, 11.965], [7.04, 8.724, 6.035], [5.147, 8.742, 16.59], [0.845, 5.845, 15.891], [8.46, 1.379, 8.217], [5.371, 3.618, 9.752], [0.042, 2.128, 12.618], [4.424, 7.41, 6.781], [8.314, 7.309, 11.473], [5.634, 8.903, 5.231], [5.832, 5.59, 11.787], [9.794, 3.243, 11.779], [9.16, 6.843, 7.574], [8.917, 5.226, 5.523], [3.251, 1.599, 9.862], [7.892, 7.583, 9.95], [3.354, 1.25, 6.712], [6.888, 8.104, 7.556], [0.226, 4.593, 11.824], [7.098, 3.296, 5.94], [4.581, 2.198, 6.201], [8.854, 0.055, 7.367], [6.437, 7.638, 14.59], [5.808, 4.19, 12.619], [1.863, 7.658, 7.658], [7.372, 6.09, 11.927], [4.78, 6.61, 12.4], [7.934, 8.09, 14.164], [8.114, 7.74, 5.288], [8.9, 1.908, 23.637], [6.466, 1.889, 18.522], [7.826, 5.466, 19.972], [6.09, 1.905, 23.687], [8.9, 5.41, 23.634], [7.775, 8.975, 20.0], [1.16, 3.656, 21.875], [3.656, 8.906, 23.638], [5.031, 8.739, 19.557], [-0.151, 7.403, 17.932], [1.243, 8.828, 18.386], [10.195, 10.654, 23.263], [9.648, 3.789, 14.933], [3.824, 3.687, 19.508], [3.651, 1.912, 23.633], [5.046, 5.48, 19.287], [7.528, 1.907, 22.164], [5.072, 1.996, 19.984], [3.692, 7.156, 21.678], [7.784, 2.077, 16.028], [8.906, 8.908, 23.637], [10.272, 5.249, 19.372], [8.442, 5.44, 16.806], [3.648, 5.41, 23.638], [6.09, 5.406, 23.688], [3.685, 3.663, 21.678], [6.681, 5.421, 17.941], [4.945, 7.157, 23.264], [6.489, 9.13, 18.231], [2.279, 5.408, 22.162], [9.124, 3.624, 19.526], [9.043, 7.182, 19.488], [3.822, 7.072, 19.626], [6.411, 3.657, 21.874], [10.197, 7.157, 23.259], [8.989, 6.853, 14.351], [7.398, 7.319, 18.151], [7.813, 1.84, 20.073], [1.527, 9.088, 16.159], [8.937, 3.656, 21.68], [3.791, 3.0, 16.09], [1.28, 1.798, 18.14], [7.527, 5.407, 22.163], [3.925, 10.66, 19.627], [8.94, 10.655, 21.68], [0.841, 5.407, 23.685], [2.398, 3.691, 17.883], [9.196, 10.649, 19.582], [0.84, 1.906, 23.691], [6.097, 8.908, 23.689], [6.414, 10.656, 21.871], [4.94, 3.657, 23.261], [3.735, 7.47, 14.887], [5.249, 10.804, 18.123], [6.416, 7.158, 21.877], [4.948, 10.655, 23.262], [1.164, 10.657, 21.875], [3.69, 10.654, 21.68], [10.311, 8.939, 19.88], [8.94, 7.158, 21.677], [5.514, 3.448, 15.134], [2.283, 8.908, 22.164], [2.276, 1.907, 22.164], [2.538, 1.917, 19.864], [2.587, 5.366, 20.04], [1.166, 7.159, 21.869], [2.538, 8.898, 20.061], [10.191, 3.656, 23.264], [-0.139, 1.927, 19.699], [7.532, 8.907, 22.165], [0.847, 8.905, 23.686], [2.597, 10.534, 18.117], [3.399, 7.898, 11.743], [6.274, 1.912, 14.889], [2.976, 1.433, 13.327], [2.382, 6.023, 14.438], [5.423, 6.082, 16.512], [7.52, 3.596, 18.282], [8.012, 8.484, 12.582], [7.774, 10.708, 18.092], [0.016, 10.56, 17.881], [6.56, 1.712, 13.131], [1.339, 2.374, 14.109], [2.61, 9.562, 12.5], [2.241, 1.64, 16.187], [10.241, 1.363, 15.285], [10.171, 9.881, 15.8], [2.596, 7.221, 18.063], [2.631, 4.01, 14.783], [4.955, 3.257, 17.781], [9.544, 5.562, 15.48], [3.363, 10.097, 16.043], [1.253, 5.577, 17.964]]}, "run_times": ["melt and quench of 2 cells with the learned potential PET-MAD, 64 runs (165 atoms): 2,012 to 5,506 s each on 4 vCPUs (AMD EPYC, Intel Xeon).", "r²SCAN relaxation, 127 runs (165 atoms): 102 to 1,129 s each on 16 vCPUs (AMD EPYC, Intel Xeon).", "HSE06 single point, 4 runs (165 atoms): 474 to 1,427 s each on 16 vCPUs (AMD EPYC, Intel Xeon)."]}